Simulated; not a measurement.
{"material": "amorphous SiO₂/largely crystalline HfO₂ with an oxide layer of 50% Nd and 50% P", "family": "dipole layers between amorphous silica and largely crystalline hafnia", "design": {"dopant": "Nd", "codopant": "P", "share": 50}, "added_cations_1e14_per_cm2": {"Nd": 3.63, "P": 3.63}, "method": "Learned potentials made this structure. NEP89 quenched the two films, and PET-MAD relaxed them, and then, with every mass set to 25 u, melted the middle of the stack at 5000 K, held it at 3200 K for 4.5 ps, cooled it to 1400 K in 9 ps and then to 100 K, and relaxed it. r²SCAN in our DFT code at 500 eV (PAW, Γ point, dipole correction) then relaxed it for up to 12 steps, towards 0.12 eV/Å. Atoms tagged 0 stayed where the potentials put them, and those tagged 2 moved as one body. The undoped stacks' and crystalline oxides' values were calculated beforehand in our DFT code, with the same PAW files. A threshold shift is the vacuum step of a blank, which is the same stack with a layer of HfO₂, less this stack's. The learned potential is poor for open 4f shells, so it melted La in place of Nd, and only the DFT relaxation tells the two apart. There Nd is trivalent, with its 4f electrons held in the core, so their levels are left out of the gap. In trials with P alone, no chain of bonds joined the silica to the hafnia in 3 of 16 cells. The shift of such a cell is that of two separate faces with the oxide between them, and not of a bonded gate stack.", "check_against_measurements": "This method missed its check: for six elements, differences between mean shifts were 0.32 V off, where 0.25 was allowed and predicting no change gives 0.44. That supports a large change's direction, and not its size. The other quantities are unchecked. No measured shift was compared for Nd. No measured shift was compared for P.", "limits": "There is no silicon channel, gate metal or fixed charge, and the layer was put at the interface by hand. The potentials have no explicit long-range electrostatics. PET-MAD's energies favour large dipoles more than r²SCAN's do, so it probably exaggerates differences between layers. The slab's free faces can set its gap. The melt's height is fixed by an assumed volume for each oxide, which the added thickness mostly repeats.", "note": "This is one small glass. Its step scatters from glass to glass by 0.6 to 1.2 V, depending on the layer, so only the mean of many is a prediction. A state's shares are as our DFT code divides it among the atoms, and another division would give other shares.", "caution": "Some of these results are doubtful; see the notes after them.", "zero_of_the_shifts": "The blank only adds HfO₂ to HfO₂, which should shift nothing, yet its vacuum step lies 0.26 ± 0.05 V from that of the stack with no layer, for an unknown cause. So the zero of these shifts is unsure by about that much, and those from the blank were mostly more negative than the measured ones.", "threshold_shift_of_all_cells_V": {"mean": -0.519, "standard_error": 0.081, "cells": 128, "mean_from_the_stack_with_no_layer": -0.254}, "r2SCAN": {"vacuum_step_hafnia_less_silica_eV": 0.965, "slab_gap_eV": 2.851, "highest_filled_state_shares": {"O": 0.95, "Si": 0.0, "Hf": 0.03, "Nd": 0.02, "P": 0.0}, "lowest_empty_state_shares": {"O": 0.64, "Si": 0.34, "Hf": 0.0, "Nd": 0.0, "P": 0.02}, "threshold_shift_V": -2.573, "largest_force_left_eV_per_angstrom": 0.092, "dopants": {"Nd": {"effective_coordination_number": 5.08, "oxygen_bond_angstrom": 2.352, "share_of_its_oxygens_on_Si": 0.32, "share_of_its_oxygens_on_Hf": 0.42}, "P": {"effective_coordination_number": 3.93, "oxygen_bond_angstrom": 1.539, "share_of_its_oxygens_on_Si": 0.25, "share_of_its_oxygens_on_Hf": 0.31}}, "Si_O_Si_bridges": 43, "oxygens_on_one_Si": 10, "O_O_bonds": 0}, "structure_from_the_learned_potentials": {"cell_angstrom": [10.5, 10.5, 30.0], "elements": "O O O Si O Si O Si O O O Si Si O Si O Si O O Si O O O Si Si O O O Si Si O Si O Si O Si O Si O Si O O Si O Si O O O O Si O O O O O O O O O O Si O Si O Si O O O O O Si O Hf Hf O Hf O O O O O O Hf O Hf Hf O Hf O Hf O O O O O Hf Hf Hf O O Hf O Hf O O O O Hf Hf O O O Hf O O O Hf O O Hf O O O Hf O O O O O O Hf O Hf O O O Hf O O Hf O O Hf O O Nd O O O P P O O O O P O O O Nd O O Nd O O O Nd P", "tags": "111010011010001111101001000000111001010101100100101101010011110010001110222112122122121111221112111212121121212122121122212221212111212212121221111111111111111111111111", "positions_angstrom": [[2.29, 6.035, 9.939], [3.065, 3.369, 13.334], [4.589, 0.185, 9.874], [3.048, 6.274, 8.531], [5.692, 5.804, 9.965], [3.704, 4.766, 6.066], [3.866, 1.414, 7.576], [4.81, 0.266, 11.467], [4.875, 8.97, 15.403], [5.513, 8.206, 5.451], [0.16, 7.686, 17.254], [8.765, 9.824, 6.384], [5.03, 0.634, 8.393], [2.208, 0.648, 5.627], [6.277, 8.959, 16.161], [5.936, 9.712, 12.013], [5.654, 7.174, 9.072], [8.414, 8.695, 11.717], [8.458, 1.539, 9.915], [8.962, 6.721, 6.575], [1.483, 5.439, 12.309], [8.94, 5.704, 7.855], [10.147, 10.12, 5.539], [1.568, 6.625, 11.24], [7.987, 1.631, 8.37], [7.657, 6.452, 5.604], [0.04, 3.918, 9.012], [5.44, 9.821, 7.501], [5.764, 9.775, 5.894], [8.961, 4.293, 8.651], [3.279, 10.29, 12.106], [6.782, 8.396, 11.504], [10.017, 9.656, 9.788], [3.611, 1.467, 5.976], [2.461, 5.691, 5.463], [2.691, 4.29, 12.128], [8.666, 0.412, 7.573], [8.624, 2.753, 10.986], [1.766, 6.825, 7.71], [0.837, 10.368, 9.129], [6.324, 6.992, 7.648], [8.233, 4.129, 10.129], [6.19, 2.751, 12.736], [6.371, 1.542, 8.443], [6.106, 6.777, 6.043], [2.513, 7.932, 11.779], [8.414, 3.063, 7.721], [5.112, 5.533, 5.64], [0.95, 1.456, 9.376], [1.471, 6.856, 6.101], [6.477, 8.295, 9.909], [0.102, 7.314, 10.998], [4.819, 0.511, 5.299], [3.937, 5.364, 11.835], [8.879, 8.308, 6.98], [6.176, 4.303, 12.239], [3.632, 4.993, 7.686], [3.628, 3.132, 5.653], [2.173, 3.427, 10.775], [10.204, 2.786, 11.346], [9.935, 8.788, 11.15], [7.648, 8.779, 15.264], [1.202, 9.896, 6.046], [1.726, 8.403, 5.566], [5.506, 5.614, 11.586], [1.096, 9.805, 7.65], [4.09, 7.516, 8.729], [7.354, 10.024, 5.567], [7.755, 2.374, 12.295], [5.195, 1.771, 11.834], [0.776, 2.933, 10.115], [10.402, 6.494, 5.833], [4.181, 9.411, 24.267], [9.438, 9.406, 24.279], [5.328, 0.658, 24.701], [3.245, 9.399, 20.494], [1.752, 4.253, 21.001], [0.402, 2.406, 22.882], [4.352, 7.585, 20.681], [5.653, 5.91, 22.882], [5.324, 4.161, 24.696], [7.001, 4.156, 20.971], [4.177, 5.907, 24.266], [8.184, 2.406, 22.696], [5.378, 0.683, 18.513], [1.519, 0.658, 23.164], [7.071, 6.02, 19.154], [0.411, 7.782, 19.235], [1.496, 2.453, 19.119], [8.441, 5.971, 20.622], [0.404, 9.408, 22.884], [8.179, 5.91, 22.695], [4.287, 0.67, 20.393], [9.514, 7.715, 20.777], [4.373, 2.686, 18.826], [1.514, 7.657, 23.16], [5.845, 4.053, 19.237], [3.154, 2.428, 20.441], [7.047, 7.702, 21.066], [2.888, 0.663, 24.64], [0.643, 0.533, 19.142], [0.081, 7.652, 24.694], [3.214, 5.888, 20.642], [5.323, 7.658, 24.697], [4.445, 9.227, 18.734], [9.608, 0.987, 20.364], [8.142, 0.658, 24.657], [5.909, 7.783, 19.283], [4.178, 2.407, 24.269], [7.21, 0.678, 21.201], [2.927, 5.904, 22.677], [1.792, 7.542, 20.91], [1.515, 4.156, 23.162], [2.933, 9.419, 22.679], [10.118, 0.711, 14.798], [5.659, 9.411, 22.887], [8.201, 2.386, 20.581], [4.316, 4.206, 20.778], [2.884, 4.159, 24.635], [9.436, 2.404, 24.279], [0.399, 5.905, 22.879], [9.786, 9.452, 19.059], [8.139, 7.658, 24.652], [6.769, 4.158, 23.178], [0.081, 4.155, 24.696], [4.0, 0.843, 17.08], [2.931, 2.406, 22.678], [9.14, 3.257, 18.537], [2.885, 7.66, 24.629], [1.811, 0.58, 20.939], [8.368, 9.549, 20.585], [6.41, 7.748, 17.263], [9.433, 5.904, 24.278], [1.162, 2.572, 15.754], [8.138, 4.157, 24.652], [8.188, 9.416, 22.696], [0.382, 4.175, 19.435], [0.085, 0.655, 24.699], [6.758, 2.175, 19.188], [6.773, 0.659, 23.181], [4.465, 5.786, 18.666], [5.658, 2.408, 22.888], [6.768, 7.659, 23.179], [9.9, 5.928, 19.074], [6.925, 4.049, 17.422], [3.553, 2.534, 15.464], [5.982, 2.356, 14.254], [0.716, 0.475, 17.069], [6.917, 9.527, 19.251], [3.229, 5.697, 17.656], [2.147, 9.411, 11.545], [9.127, 4.69, 16.463], [0.684, 9.593, 12.086], [2.072, 9.669, 10.024], [6.519, 10.478, 16.82], [8.372, 3.565, 17.163], [9.556, 4.107, 20.891], [2.067, 5.589, 18.786], [3.308, 4.475, 16.809], [8.688, 6.947, 16.78], [6.218, 7.008, 12.171], [3.064, 6.984, 16.938], [7.837, 0.7, 14.923], [1.867, 9.356, 18.993], [8.377, 2.266, 16.402], [2.105, 0.426, 14.997], [2.946, 9.318, 16.592], [0.839, 1.097, 15.622]]}, "structure_after_r2SCAN": {"cell_angstrom": [10.5, 10.5, 30.0], "elements": "O O O Si O Si O Si O O O Si Si O Si O Si O O Si O O O Si Si O O O Si Si O Si O Si O Si O Si O Si O O Si O Si O O O O Si O O O O O O O O O O Si O Si O Si O O O O O Si O Hf Hf O Hf O O O O O O Hf O Hf Hf O Hf O Hf O O O O O Hf Hf Hf O O Hf O Hf O O O O Hf Hf O O O Hf O O O Hf O O Hf O O O Hf O O O O O O Hf O Hf O O O Hf O O Hf O O Hf O O Nd O O O P P O O O O P O O O Nd O O Nd O O O Nd P", "tags": "111010011010001111101001000000111001010101100100101101010011110010001110222112122122121111221112111212121121212122121122212221212111212212121221111111111111111111111111", "positions_angstrom": [[2.261, 6.04, 9.914], [3.27, 3.365, 13.177], [4.578, 0.175, 9.857], [3.048, 6.274, 8.531], [5.724, 5.813, 9.928], [3.704, 4.766, 6.066], [3.866, 1.414, 7.576], [4.807, 0.268, 11.456], [4.878, 9.34, 15.093], [5.513, 8.206, 5.451], [0.136, 8.152, 16.905], [8.765, 9.824, 6.384], [5.03, 0.634, 8.393], [2.208, 0.648, 5.627], [6.294, 9.324, 15.813], [5.939, 9.726, 11.976], [5.661, 7.193, 9.075], [8.426, 8.689, 11.688], [8.462, 1.545, 9.909], [8.962, 6.721, 6.575], [1.511, 5.408, 12.291], [8.94, 5.704, 7.855], [10.147, 10.12, 5.539], [1.576, 6.612, 11.246], [7.987, 1.631, 8.37], [7.657, 6.452, 5.604], [0.04, 3.918, 9.012], [5.44, 9.821, 7.501], [5.764, 9.775, 5.894], [8.961, 4.293, 8.651], [3.282, 10.283, 12.074], [6.792, 8.416, 11.504], [10.029, 9.641, 9.784], [3.611, 1.467, 5.976], [2.461, 5.691, 5.463], [2.747, 4.299, 12.057], [8.666, 0.412, 7.573], [8.621, 2.758, 10.989], [1.766, 6.825, 7.71], [0.844, 10.362, 9.137], [6.324, 6.992, 7.648], [8.235, 4.13, 10.122], [6.133, 2.789, 12.692], [6.371, 1.542, 8.443], [6.106, 6.777, 6.043], [2.524, 7.921, 11.766], [8.414, 3.063, 7.721], [5.112, 5.533, 5.64], [0.944, 1.451, 9.363], [1.471, 6.856, 6.101], [6.484, 8.314, 9.898], [0.11, 7.302, 11.01], [4.819, 0.511, 5.299], [3.936, 5.435, 11.741], [8.879, 8.308, 6.98], [6.17, 4.321, 12.161], [3.632, 4.993, 7.686], [3.628, 3.132, 5.653], [2.185, 3.433, 10.717], [10.201, 2.786, 11.336], [9.95, 8.78, 11.154], [7.66, 9.128, 14.899], [1.202, 9.896, 6.046], [1.726, 8.403, 5.566], [5.513, 5.645, 11.548], [1.096, 9.805, 7.65], [4.09, 7.516, 8.729], [7.354, 10.024, 5.567], [7.726, 2.384, 12.282], [5.206, 1.775, 11.77], [0.776, 2.93, 10.111], [10.402, 6.494, 5.833], [4.308, 9.85, 23.91], [9.564, 9.845, 23.922], [5.454, 1.097, 24.344], [3.325, 9.803, 20.147], [1.863, 4.685, 20.641], [0.528, 2.845, 22.526], [4.457, 7.997, 20.365], [5.78, 6.349, 22.525], [5.45, 4.6, 24.339], [7.107, 4.601, 20.596], [4.304, 6.346, 23.91], [8.31, 2.845, 22.339], [5.501, 1.064, 18.226], [1.645, 1.097, 22.808], [7.183, 6.454, 18.778], [0.472, 8.23, 18.855], [1.594, 2.889, 18.754], [8.543, 6.396, 20.267], [0.531, 9.846, 22.527], [8.306, 6.348, 22.339], [4.374, 1.099, 20.034], [9.608, 8.143, 20.406], [4.449, 3.142, 18.423], [1.64, 8.095, 22.804], [5.942, 4.485, 18.869], [3.253, 2.872, 20.071], [7.154, 8.13, 20.705], [3.014, 1.102, 24.283], [0.73, 0.978, 18.814], [0.207, 8.091, 24.337], [3.305, 6.317, 20.288], [5.45, 8.097, 24.341], [4.516, 9.606, 18.406], [9.71, 1.454, 20.03], [8.268, 1.097, 24.301], [5.986, 8.193, 18.956], [4.305, 2.846, 23.912], [7.297, 1.12, 20.832], [3.053, 6.343, 22.321], [1.9, 7.98, 20.534], [1.642, 4.595, 22.805], [3.059, 9.858, 22.322], [10.211, 1.084, 14.449], [5.785, 9.85, 22.531], [8.296, 2.825, 20.235], [4.428, 4.642, 20.404], [3.011, 4.598, 24.278], [9.562, 2.842, 23.922], [0.525, 6.344, 22.522], [9.866, 9.918, 18.738], [8.265, 8.097, 24.296], [6.896, 4.597, 22.821], [0.207, 4.594, 24.34], [4.062, 1.186, 16.856], [3.058, 2.844, 22.321], [9.238, 3.699, 18.167], [3.011, 8.099, 24.273], [1.916, 1.012, 20.578], [8.452, 9.982, 20.237], [6.467, 8.139, 16.928], [9.56, 6.343, 23.921], [1.251, 2.941, 15.416], [8.264, 4.596, 24.295], [8.314, 9.854, 22.34], [0.473, 4.607, 19.085], [0.212, 1.094, 24.342], [6.842, 2.617, 18.826], [6.9, 1.098, 22.825], [4.548, 6.245, 18.285], [5.784, 2.847, 22.532], [6.895, 8.098, 22.822], [9.982, 6.348, 18.708], [7.035, 4.503, 17.047], [3.613, 2.879, 15.428], [5.955, 2.454, 14.215], [0.776, 0.869, 16.739], [6.978, 9.957, 18.918], [3.301, 6.155, 17.296], [2.157, 9.398, 11.53], [9.224, 5.11, 16.071], [0.701, 9.59, 12.073], [2.078, 9.65, 10.006], [6.579, 10.829, 16.492], [8.476, 3.996, 16.799], [9.664, 4.539, 20.542], [2.155, 5.994, 18.417], [3.409, 4.962, 16.406], [8.673, 7.283, 16.506], [6.226, 7.022, 12.145], [3.078, 7.443, 16.597], [7.946, 1.027, 14.736], [1.946, 9.784, 18.631], [8.472, 2.694, 16.05], [2.2, 0.777, 14.714], [2.99, 9.738, 16.35], [0.923, 1.464, 15.288]]}, "notes_on_the_results": {"known_limit": "Where our DFT code holds a lanthanide's 4f shell in the core, it uses pslibrary's PAW files with an added f projector. That projector was set by agreement with VASP, so a repeat in VASP isn't wholly independent. "}, "run_times": ["melt and quench of 2 cells with the learned potential PET-MAD, 64 runs (168 atoms): 2,090 to 5,038 s each on 4 vCPUs (AMD EPYC, Intel Xeon).", "r²SCAN relaxation in our DFT code, 128 runs (168 atoms): 156 to 801 s each on 16 vCPUs (AMD EPYC, Intel Xeon).", "HSE06 single point in our DFT code, 4 runs (168 atoms): 459 to 855 s each on 16 vCPUs (AMD EPYC, Intel Xeon)."]}